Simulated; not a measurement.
{"formula": "Re", "space_group": "P6_3/mmc", "property": "dilute substitutional solute", "of": {"solute": "Ir"}, "method": {"name": "r²SCAN supercell, relaxed in a fixed cell and corrected for its strain", "program": "dft", "known_error": "In pure non-magnetic metals, plain r²SCAN missed 22 measured heats of solution by 0.13 eV on average and up to 0.5, 32 changes of volume by 0.6 Å³ and up to 3.8, with transition metals' the worst, and 18 bindings with a vacancy by 0.07 eV and up to 0.2, and all three heats at saturation were 0.3 to 0.7 eV too high."}, "notes": ["One atom of Ir took the place of one of Re in a supercell of 48 atoms that repeats every 9.6 Å, and the atoms were relaxed in the fixed cell.", "No site between the atoms was calculated. Each relaxation kept its starting symmetry, so a lower form with less would have been missed. Zero-point motion and the entropy of vibrations are left out.", "The values leave out spin–orbit coupling."], "caution": "The crystal's structure or ground state is in some doubt; see the notes after the results.", "structure": {"cell": {"a": 2.758, "c": 4.462}, "sites": [["Re", "2c", "1/3", "2/3", 0.25]], "relaxed_in": "r²SCAN", "starting_structure": "a measured one from the Crystallography Open Database"}, "values": {"replaces": "Re", "heat_of_solution_from_its_element_eV": -0.9, "heat_of_solution_at_saturation_eV": 0.05, "change_of_volume_Å3_per_solute_atom": -0.8, "strongest_binding_with_a_neighbouring_vacancy_eV": 0.01}, "ground_state": {"method": "r²SCAN", "program": "dft", "energy_above_hull_meV_per_atom": 0, "magnetic_order": "none"}, "notes_on_the_results": {"notes": ["Its heat of solution is −0.90 eV, counted from fcc Ir (space group Fm-3m), so dissolving it gives off heat. At saturation the heat is 0.05 eV, with a chemical potential, counted from the element at 0 K, of −0.96 eV for Ir, in equilibrium with solid Re₃Ir (structure by analogy). The higher that is, the less dissolves.", "Relaxing moves the nearest atoms: 12 Re by 0.01 Å inwards on average. By the cell's stress and the host's bulk modulus, each atom of Ir would shrink the crystal by 0.8 Å³, or 6% of a mean atom's volume. The Ir has next to no moment.", "Its binding energy with a vacancy of Re at 2.76 Å is 0.01 eV, which is too little to tell from none. There the Ir hardly moves towards the empty site or away. With other neighbours it is −0.06 eV for Re at 2.74 Å. Each is counted from the solute and the vacancy in cells of their own, with every cell corrected for its strain.", "The remaining notes are on the crystal's structure and ground state.", "Learned potentials relaxed some other structures of this formula and put them higher, and DFT didn't calculate them, so one may still be lower."]}, "run_times": {"this_property": ["Choice of a supercell: 3 s on 16 vCPUs (Intel Xeon).", "r²SCAN single point, 3 runs (2 atoms, 5,184 k-points): 8 to 11 s each on 4 vCPUs, summing to 28 s.", "r²SCAN single point, 8 runs: from 35 s (47 atoms, 25 k-points, spin-polarised) to 4.5 min (47 atoms, 6×6×6 k-mesh) on 16 vCPUs (AMD EPYC), summing to 16 min.", "r²SCAN relaxation in a fixed cell, 8 runs (25 k-points): from 25 s (48 atoms, 5 steps) to 99 s (48 atoms, 8 steps) on 16 vCPUs (AMD EPYC), summing to 7.6 min.", "Together these used 6.3 vCPU-hours.", "Its runs, timed or not, include those on the perfect crystal, but not any shared ones behind its elements' energies and its competing phases."]}}